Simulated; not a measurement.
{"formula": "HfNi15Sn4", "space_group": "P4/mmm", "property": "optical response and colour of a metal", "method": {"name": "r²SCAN", "program": "dft", "known_error": "In our tests on 21 metals, its reflectance near 633 nm missed the measured one by 4 percentage points in the median, but by 19 to 28 in copper, TiN and AuAl₂, and in an earlier test by 38 in VN."}, "notes": ["The spectrum is that of independent particles, without local fields or spin–orbit coupling. The free electrons' damping isn't calculated, but taken as 0.1 eV. The transitions between bands are smeared by 0.1 eV, and their lifetimes, which would smooth peaks and dips, are left out.", "A reflectance is a flat surface's at normal incidence, and the colour is that of its mirror reflection in daylight. They and ε are means over polarisations. The film is free-standing and has that mean ε, and the sunlight is AM1.5G. The sphere is far smaller than the wavelength, and a value for a range is a mean over photon energy.", "The lowest plasmon is taken as the first energy at which ε₁ rises through zero with an ε₂ under 2, or under 5 if that zero is sharp. The strongest peak of energy loss can lie far higher. Over 8 eV ε₁ often grazes zero, so the plasmon can be many eV wide, and another zero could have counted. Its energy hasn't been tested against measurement."], "values": {"unscreened_plasma_energy_of_free_electrons_eV": 1.95, "least_unscreened_plasma_energy_over_polarisations_eV": 1.56, "polarisation_of_plasmon_and_onset": "across c", "lowest_plasmon_eV": 16.38, "interband_onset_eV": null, "reflectance_percent": {"450 nm": 48, "550 nm": 62, "633 nm": 68, "650 nm": 68}, "permittivity_at_633_nm": {"ε1": -12, "ε2": 23}, "interband_ε2": {"0.5 eV": 44, "0.75 eV": 67, "1 eV": 70, "1.25 eV": 64, "1.5 eV": 43, "2 eV": 21, "3 eV": 11, "5 eV": 9.1}, "plasmonic_quality_−ε1/ε2_at_633_nm": 0.55, "colour_CIELAB": {"L*": 83, "a*": 1, "b*": 13, "C*": 13}, "sunlight_absorbed_by_an_opaque_piece_percent": 36, "daylight_through_a_10_nm_film_percent": 26, "width_of_hyperbolic_range_eV": 0.0, "absorption_of_a_small_sphere_in_water_um2_per_um3": {"400 to 700 nm": 18, "700 to 1350 nm": 2.9}, "mean_interband_ε2_from_800_to_2500_nm": 60}, "structure": {"cell": {"a": 3.694, "c": 18.395}, "sites": [["Hf", "1a", 0, 0, 0], ["Ni", "1c", 0.5, 0.5, 0], ["Ni", "2e", 0, 0.5, 0.5], ["Ni", "2h", 0.5, 0.5, 0.2006], ["Ni", "2h", 0.5, 0.5, 0.3997], ["Ni", "4i", 0, 0.5, 0.0998], ["Ni", "4i", 0, 0.5, 0.2998], ["Sn", "2g", 0, 0, 0.2], ["Sn", "2g", 0, 0, 0.4001]], "relaxed_in": "r²SCAN", "starting_structure": "a calculated one from the Alexandria database"}, "ground_state": {"method": "r²SCAN", "program": "dft", "energy_above_hull_meV_per_atom": 6, "magnetic_order": "none"}, "notes_on_the_results": {"notes": ["The free electrons' plasma energy is 1.95 eV (2.1 across c and 1.6 along c). The plasmon is given for light polarised across c, where the crystal conducts best. That polarisation's ε₁ first rises through zero at 0.22 eV, but with an ε₂ of 63 that is too damped to count as a plasmon. The lowest zero that is sharp, or has little loss, is the plasmon at 16.38 eV.", "Up to 8 eV, the mean ε₂ of the transitions between bands has a local peak of 71 at 0.9 eV. For light polarised across c, the ε₂ of the transitions between bands is already over 1 at 0.3 eV, the lowest energy that is looked at, so no onset is given. A clear window, in which it stays under 1 just above the plasmon, is looked for only where the plasmon lies under 5 eV.", "At 633 nm, depending on the polarisation, it reflects 67% across c and 69% along c, a contrast of 2 points.", "The absorption of a small sphere of it in water has no strong, clear peak between 0.5 and 5 eV, but rises to 54 μm² per μm³ by 5 eV. The sphere's plasmon needs ε₁ near −3.5 and a small ε₂.", "From 2.98 eV to 3.29 eV, ε₁ is negative for one polarisation and positive for another, and that is the widest of several such stretches. But to count as hyperbolic it has to be larger in size than ε₂ in both, and no such range is 0.05 eV wide. Within that stretch it comes nearest at 3.08 eV, where ε is −0.42 + 12i across c and 0.34 + 11i along c."]}, "run_times": {"this_property": ["r²SCAN single point with independent-particle optics (20 atoms, 288 k-points, 340 bands, k·p interpolation between the k-points): 10 min on 4 vCPUs (Intel Xeon)."]}}